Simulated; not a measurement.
{"formula": "CuInSe2", "space_group": "I-42d", "property": "the band gap in the modified Becke–Johnson potential, a semilocal stand-in for a hybrid", "method": {"name": "the mBJ potential, starting from the crystal as relaxed in r²SCAN", "program": "VASP 6.6.1", "run_in": "mBJ", "in_general": "Tran and Blaha's potential (2009) is made for gaps. It is self-consistent on the ground state's structure and magnetic order, without spin–orbit coupling. In our tests against measured gaps, it erred by 0.2 eV without bias for 29 common s–p semiconductors, where r²SCAN was 0.55 too low. mBJ averaged 0.7 too low for wide-gap insulators, 0.4 for empty d shells and 1.3 for copper(I). Open d shells can be far off. VASP gives the potential and its levels, and our own scripts find the band edges.", "caveats": ["The authors of mBJ fitted its two parameters to the measured band gaps of 23 solids, and this crystal may have been among them."]}, "values": {"band_gap_in_mBJ_in_eV": 0.39, "excess_of_the_least_direct_gap_over_the_band_gap_in_mBJ_in_eV": 0}, "structure": {"cell": {"a": 5.803, "c": 11.672}, "sites": [["Cu", "4a", 0, 0, 0], ["In", "4b", 0, 0, 0.5], ["Se", "8d", 0.2203, 0.25, 0.125]], "relaxed_in": "r²SCAN", "starting_structure": "a measured one from the Crystallography Open Database"}, "notes_on_the_results": {"notes": ["Band gap in mBJ, by VASP, on the structure that r²SCAN gave: 0.39 eV, direct, at Γ.", "The potential's strength c, which follows from the cell's mean of |∇ρ|/ρ, is 1.26. Becke and Johnson's own potential has c = 1.", "Band gap in r²SCAN itself, by our DFT code in the ground state: none, or under 0.05 eV, as the valence and conduction bands touch or nearly do. Both edges are at Γ. The bands cross or nearly do, for instance at Γ."]}, "run_times": {"this_calculation": ["VASP, mBJ ground state and band-edge search (8 atoms, 147 k-points): 2.5 min on 16 vCPUs (AMD EPYC)."]}}